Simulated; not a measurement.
{"formula": "SrCu(TeO3)2", "space_group": "C2/c", "property": "effective masses", "method": {"name": "r²SCAN without spin–orbit coupling or phonons, as the bare bands' conductivity masses, averaged over each edge's carriers at 300 K", "program": "The DFT code and BoltzTraP2 26.3.1"}, "notes": ["A carrier's mass is the harmonic mean over directions.", "The distance to the next band is the least at one k-point, among the states within 0.1 eV of the edge.", "The masses are averaged over magnetic domains.", "The moments are held in their order, which a real crystal may have lost at 300 K. Another order, even of nearly the same energy, can halve or double a heavy mass.", "Values are capped at 50 mₑ. A heavier mass is only rough, and the interpolation's noise can make it far too light.", "The remaining notes are on the crystal's structure and ground state.", "r²SCAN binds monovalent Cu in oxides too weakly against divalent Cu and the metal, by about 0.1 eV for each Cu atom in our test against measurement. So it makes Cu₂O unstable against CuO and Cu, though the real one is stable.", "r²SCAN can choose the wrong magnetic order, or give one to a crystal that really has none."], "caution": "Some of these results are doubtful; see the notes after them.", "structure": {"cell": {"a": 8.232, "b": 5.334, "c": 15.075, "beta": 89.92}, "sites": [["Sr", "4e", 0, 0.0612, 0.25], ["Cu", "4a", 0, 0, 0], ["Te", "8f", 0.1548, 0.5017, 0.089], ["O", "8f", 0.0473, 0.1896, 0.6057], ["O", "8f", 0.0317, 0.2918, 0.4229], ["O", "8f", 0.1995, 0.4281, 0.2054]], "relaxed_in": "r²SCAN", "starting_structure": "a calculated one from the Open Quantum Materials Database"}, "values": {"electron_mass_mₑ": "over 50", "electron_masses_by_direction_mₑ": {"along b": 26, "along [101]": "over 50", "at 29° from the normal to the bc plane": "over 50"}, "electron_density_of_states_mass_mₑ": 23, "effective_density_of_conduction_states_at_300_K_per_cm3": 2.7e+21, "distance_to_the_next_conduction_band_of_its_spin_eV": 0.0, "hole_mass_mₑ": "over 50", "hole_masses_by_direction_mₑ": {"along b": 43, "at 2° from a": "over 50", "at 2° from the normal to the ab plane": "over 50"}, "hole_density_of_states_mass_mₑ": 16, "effective_density_of_valence_states_at_300_K_per_cm3": 1.6e+21, "distance_to_the_next_valence_band_of_its_spin_eV": 0.0}, "ground_state": {"method": "r²SCAN", "program": "dft", "energy_above_hull_meV_per_atom": 51, "magnetic_order": "antiferromagnetic"}, "notes_on_the_results": {"notes": ["Electrons: 26.0 mₑ along b, 570 along [101] and 2300 at 29° from the normal to the bc plane, with a harmonic mean of 74. Their density-of-states mass, with all bands and valleys, is 22.9 mₑ. At the edge's own wavevector, the next band of its spin lies 0.02 eV higher. Among the states within 0.1 eV of the edge, that vertical distance falls to zero.", "Holes: 43.4 mₑ along b, 80 at 2° from a and 280 at 2° from the normal to the ab plane, with a harmonic mean of 77. Their density-of-states mass, with all bands and valleys, is 16.1 mₑ. At the edge's own wavevector, the next band of its spin lies 0.03 eV lower. Among the states within 0.1 eV of the edge, that vertical distance falls to zero.", "HSE06 puts a band edge in another valley, so the masses may differ from these.", "The gap of these bands, 1.78 eV, is well under HSE06's, 3.79, but HSE06 can overstate the gaps of such compounds, so either may be the nearer.", "The magnetic cell is twice as large as the crystal's primitive cell. That folds the bands, so the next band can be the same one, brought from another wavevector.", "The remaining notes are on the crystal's structure and ground state.", "The crystal lies 51 meV per atom above another structure of this formula, in space group P4_132.", "Without a U, the gap in r²SCAN of a compound with moments on an open d shell can be several times too narrow."], "on_the_method": {"known_error": "We have no test on magnets or on bands as narrow as its electrons' and holes', whose masses depend strongly on the functional, and whose real carriers often hop as small polarons."}}, "run_times": {"this_property": ["r²SCAN single point with band energies, 7 runs (40 atoms, 64 k-points, spin-polarised): from 50 s (bands at 1 k-point) to 3.5 min (bands at 160 k-points) on 16 vCPUs, summing to 17 min.", "BoltzTraP2, band interpolation and Boltzmann transport (40 atoms, 14 bands, 77 irreducible k-points): 4 s on 4 vCPUs (Intel Xeon).", "Together these used 4.5 vCPU-hours."]}}